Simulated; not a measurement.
{"formula": "ScHf3", "space_group": "Pmmn", "property": "orbital make-up of the electronic states", "method": {"name": "r²SCAN, with Löwdin's projections of the states", "program": "our DFT code", "known_error": "In our tests on 61 crystals, our DFT code and VASP agreed within 0.05 eV on a centre and 1 point on a share nine times in ten, but another choice of orbitals often changes a share by 10 to 60% of itself, and typically moves a centre by 0.1 eV, or by 0.3 for an early metal's d and 0.7 for a metal's p."}, "notes": ["Our DFT code projects the states on free atoms' orbitals, made orthogonal by Löwdin's method, and our own script averages over energy, so counts and shares are approximate.", "A shell's centre is the mean energy of the middle 80% of its filled states, over all its element's atoms, and its marks are the means around their 10% and 90% points. Its count includes its share of the bonds, so a formally empty shell has one too.", "Energies are from the Fermi level, and states are counted down to −17 eV. A shell may have gaps between its marks, so its centre is a mean and needn't be a level. Weight in a distant band can pull a mark far out, and the centre too.", "Densities of states are of both spins, and are converged to about 5%, except beside narrow peaks and in dips. Those at the Fermi level are averaged over about 0.1 eV, so beside a steep edge they take in its tail.", "The rest of the states lies in shells that aren't named, such as most elements' outer s, or in no orbital, as between the atoms. Most metals' empty p shells aren't projected on, so their neighbours' counts and shares take in part of that weight.", "The d shell of Sc is wide enough to take in part of the neighbours' states, so its weight in the filled states and at the Fermi level can be too high.", "These states are calculated without spin–orbit coupling, which would split Hf 5d."], "structure": {"origin_choice": 2, "cell": {"a": 5.044, "b": 6.436, "c": 5.58}, "sites": [["Sc", "2a", 0.25, 0.25, 0.1633], ["Hf", "2b", 0.25, 0.75, 0.1702], ["Hf", "4e", 0.25, 0.0014, 0.6663]], "relaxed_in": "r²SCAN", "starting_structure": "a calculated one from the Open Quantum Materials Database"}, "values": {"filled_shells": {"Sc 3d": {"electrons_per_atom": 1.8, "centre_eV": -1.32, "lower_mark_eV": -3.0, "upper_mark_eV": -0.3}, "Hf 5d": {"electrons_per_atom": 3.1, "centre_eV": -1.41, "lower_mark_eV": -3.0, "upper_mark_eV": -0.4}}, "states_at_the_fermi_level_per_eV_per_atom": 0.68, "mean_states_per_eV_per_atom_in_ranges_from_the_fermi_level": {"−1.5 to 0 eV": 1.16, "−0.3 to 0 eV": 0.83, "0 to 0.3 eV": 0.64, "0 to 1.5 eV": 1.22}, "shares_at_the_fermi_level_percent": {"Hf 5d": 69, "Sc 3d": 18, "the rest": 12}, "states_at_the_fermi_level_per_eV_per_atom_of_its_element": {"Sc 3d": 0.5, "Hf 5d": 0.63}}, "ground_state": {"method": "r²SCAN", "program": "our DFT code", "energy_above_hull_meV_per_atom": 10, "magnetic_order": "none"}, "notes_on_the_results": {"notes": ["Within 1.5 eV of the Fermi level the density of states, per eV and atom and averaged over about 0.1 eV, is highest (1.74) at +1.30 eV. Within 1.5 eV of the Fermi level it is lowest (0.64) at +0.25 eV."]}, "run_times": {"this_property": ["Our DFT code, r²SCAN single point with density of states (8 atoms, 294 k-points, 1,560-point k-mesh for the density of states): 74 s on 16 vCPUs (Intel Xeon)."]}}